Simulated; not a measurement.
{"material": "amorphous SiO₂/largely crystalline HfO₂ with an oxide layer of 50% Ge and 50% In", "family": "dipole layers between amorphous silica and largely crystalline hafnia", "design": {"dopant": "In", "codopant": "Ge", "share": 50}, "added_cations_1e14_per_cm2": {"Ge": 3.63, "In": 3.63}, "method": "Learned potentials made this structure. NEP89 quenched the two films, and PET-MAD relaxed them, and then, with every mass set to 25 u, melted the middle of the stack at 5000 K, held it at 3200 K for 4.5 ps, cooled it to 1400 K in 9 ps and then to 100 K, and relaxed it. r²SCAN at 500 eV (PAW, Γ point, dipole correction) then relaxed it for up to 12 steps, towards 0.12 eV/Å. Atoms tagged 0 stayed where the potentials put them, and those tagged 2 moved as one body. The undoped stacks' and crystalline oxides' values were calculated beforehand in the DFT code, with the same PAW files. A threshold shift is the vacuum step of a blank, which is the same stack with a layer of HfO₂, less this stack's.", "check_against_measurements": "This method missed its check: for six elements, differences between mean shifts were 0.32 V off, where 0.25 was allowed and predicting no change gives 0.44. That supports a large change's direction, and not its size. The other quantities are unchecked. No measured shift was compared for Ge. No measured shift was compared for In.", "limits": "There is no silicon channel, gate metal or fixed charge, and the layer was put at the interface by hand. The potentials have no explicit long-range electrostatics. PET-MAD's energies favour large dipoles more than r²SCAN's do, so it probably exaggerates differences between layers. The slab's free faces can set its gap. The melt's height is fixed by an assumed volume for each oxide, which the added thickness mostly repeats.", "note": "This is one small glass. Its step scatters from glass to glass by 0.6 to 1.2 V, depending on the layer, so only the mean of many is a prediction. A state's shares are as the DFT code divides it among the atoms, and another division would give other shares.", "zero_of_the_shifts": "The blank only adds HfO₂ to HfO₂, which should shift nothing, yet its vacuum step lies 0.26 ± 0.05 V from that of the stack with no layer, for an unknown cause. So the zero of these shifts is unsure by about that much, and those from the blank were mostly more negative than the measured ones. This layer's mean shift is negative from the blank and positive from the stack with no layer, so the calculation doesn't show which way it moves a threshold.", "threshold_shift_of_all_cells_V": {"mean": -0.031, "standard_error": 0.067, "cells": 126, "mean_from_the_stack_with_no_layer": 0.234}, "r2SCAN": {"vacuum_step_hafnia_less_silica_eV": -1.119, "slab_gap_eV": 3.558, "highest_filled_state_shares": {"O": 0.96, "Si": 0.02, "Hf": 0.0, "Ge": 0.02, "In": 0.01}, "lowest_empty_state_shares": {"O": 0.56, "Si": 0.04, "Hf": 0.03, "Ge": 0.08, "In": 0.28}, "threshold_shift_V": -0.469, "largest_force_left_eV_per_angstrom": 0.719, "dopants": {"Ge": {"effective_coordination_number": 4.14, "oxygen_bond_angstrom": 1.782, "share_of_its_oxygens_on_Si": 0.47, "share_of_its_oxygens_on_Hf": 0.29}, "In": {"effective_coordination_number": 4.05, "oxygen_bond_angstrom": 2.087, "share_of_its_oxygens_on_Si": 0.44, "share_of_its_oxygens_on_Hf": 0.38}}, "Si_O_Si_bridges": 41, "oxygens_on_one_Si": 14, "O_O_bonds": 0}, "structure_from_the_learned_potentials": {"cell_angstrom": [10.5, 10.5, 29.0], "elements": "O Si O O Si O O O O O O O Si Si O O Si Si O O Si O O O O O O Si Si O Si Si O Si Si Si O Si O O O Si Si O O O O O Si Si O O Si Si O O O O O O Si O O O O Si O O O O Si O O O O Hf O O Hf O O O O O O O Hf O O O O O O Hf O O O O Hf O O O Hf Hf O O Hf Hf O O O O O O O O Hf O Hf O Hf Hf O Hf O Hf O Hf O Hf Hf O Hf O O Hf O Hf Hf O O Hf O Hf Ge O In O O O Ge O O O In In O O O O Ge O In O Ge O", "tags": "1110101000100111000001001001111110110001010111110001001000010100101100101222221122111122212121221122121111222111111212221222212121112121222112111111111111111111111111", "positions_angstrom": [[2.2, 5.509, 10.133], [10.287, 0.692, 14.899], [0.05, 1.559, 10.342], [10.174, 3.996, 5.368], [5.183, 1.222, 11.994], [6.128, 1.006, 5.845], [5.82, 1.51, 10.5], [4.032, 7.667, 8.469], [0.287, 7.834, 7.683], [8.171, 8.088, 8.033], [3.608, 1.042, 11.619], [9.475, 1.37, 5.759], [5.433, 10.312, 6.74], [3.088, 4.218, 9.646], [9.797, 8.528, 10.02], [9.279, 10.388, 11.777], [9.619, 8.668, 8.433], [2.504, 10.096, 7.001], [2.319, 4.42, 5.746], [2.261, 8.677, 6.199], [0.765, 8.012, 6.139], [6.72, 6.936, 10.078], [1.303, 0.606, 6.628], [10.314, 9.224, 5.528], [4.756, 9.069, 10.356], [5.412, 8.695, 6.422], [7.575, 3.194, 5.669], [2.588, 6.652, 11.218], [2.704, 5.741, 13.934], [4.348, 4.031, 10.655], [6.074, 8.264, 10.878], [9.062, 1.246, 10.912], [10.197, 4.146, 9.959], [4.936, 7.294, 7.165], [4.722, 4.969, 11.949], [0.695, 3.012, 10.583], [6.409, 2.52, 7.972], [6.594, 1.3, 9.033], [6.242, 6.45, 7.612], [2.102, 2.958, 9.826], [8.523, 5.543, 8.591], [8.835, 8.915, 11.291], [10.264, 0.127, 6.412], [8.116, 1.203, 9.595], [0.776, 3.309, 12.186], [3.61, 9.359, 14.039], [7.344, 9.24, 10.703], [5.95, 7.834, 12.467], [9.132, 2.937, 6.076], [0.816, 5.0, 6.0], [6.099, 10.469, 8.223], [5.839, 10.401, 12.72], [6.217, 2.586, 6.347], [9.75, 4.507, 8.465], [1.912, 6.481, 12.684], [9.269, 3.171, 7.68], [0.504, 5.069, 7.598], [4.152, 6.164, 6.288], [0.719, 6.55, 5.435], [2.344, 8.106, 10.549], [3.755, 4.588, 6.519], [4.191, 6.448, 11.423], [2.544, 9.824, 8.593], [3.454, 4.271, 8.082], [8.886, 7.742, 12.373], [7.463, 6.754, 8.605], [3.716, 4.68, 13.225], [8.632, 2.403, 11.98], [3.888, 0.28, 6.599], [4.923, 3.544, 6.02], [3.398, 8.746, 9.491], [9.679, 10.195, 7.875], [8.828, 9.16, 17.701], [2.829, 2.456, 21.612], [0.104, 2.448, 21.807], [4.234, 7.697, 22.103], [2.862, 0.699, 23.563], [8.113, 0.7, 23.564], [10.398, 4.219, 18.402], [3.906, 2.356, 18.017], [0.097, 5.944, 21.812], [8.107, 4.198, 23.578], [1.489, 0.856, 19.794], [9.188, 4.205, 20.004], [3.983, 0.599, 19.935], [6.162, 5.95, 17.917], [9.48, 4.194, 22.103], [2.857, 4.196, 23.573], [0.423, 0.693, 23.622], [1.426, 7.603, 19.65], [2.821, 5.942, 21.615], [6.204, 8.488, 15.08], [8.071, 5.942, 21.617], [7.72, 5.911, 19.469], [8.08, 2.458, 21.617], [0.104, 9.442, 21.804], [6.425, 2.367, 17.97], [6.641, 7.677, 19.7], [1.571, 2.447, 23.195], [8.11, 7.695, 23.568], [3.969, 7.71, 19.879], [5.669, 7.702, 23.632], [5.162, 7.66, 18.247], [0.058, 0.943, 18.31], [6.256, 4.888, 12.312], [8.836, 0.05, 14.898], [4.233, 4.198, 22.102], [6.822, 2.45, 23.2], [5.35, 9.447, 21.811], [1.173, 2.639, 18.023], [9.195, 0.634, 19.886], [6.695, 4.167, 19.599], [9.22, 7.758, 19.93], [3.975, 4.312, 19.739], [6.678, 0.618, 19.664], [0.419, 7.696, 23.627], [5.27, 3.999, 17.943], [5.673, 0.698, 23.625], [9.485, 7.693, 22.1], [5.666, 4.198, 23.631], [7.806, 9.384, 19.47], [4.239, 0.7, 22.099], [2.858, 7.695, 23.57], [6.817, 5.948, 23.203], [5.354, 2.451, 21.81], [7.782, 2.406, 19.501], [5.347, 5.95, 21.816], [2.459, 9.509, 19.533], [2.828, 9.446, 21.614], [2.55, 5.936, 19.492], [10.43, 7.711, 18.2], [0.927, 10.339, 14.05], [1.57, 9.443, 23.195], [3.576, 6.285, 17.648], [8.08, 9.446, 21.615], [2.594, 2.557, 19.503], [0.416, 4.194, 23.629], [9.49, 0.695, 22.097], [6.82, 9.447, 23.197], [3.584, 9.57, 17.748], [9.167, 2.536, 18.022], [1.566, 5.942, 23.199], [5.067, 3.594, 15.944], [5.184, 0.718, 18.212], [4.856, 2.081, 15.074], [9.105, 4.79, 13.52], [7.807, 6.076, 12.612], [0.535, 0.548, 16.358], [5.67, 0.768, 16.032], [6.232, 9.377, 17.875], [5.315, 9.015, 13.692], [5.264, 2.262, 13.316], [1.687, 5.172, 15.114], [3.465, 6.782, 14.965], [2.379, 9.791, 15.879], [7.39, 9.83, 16.05], [3.199, 1.365, 15.088], [1.151, 5.806, 17.764], [10.202, 2.259, 14.455], [0.792, 9.544, 18.388], [2.275, 6.406, 16.318], [9.144, 5.925, 18.028], [2.563, 0.621, 13.204], [1.37, 7.949, 16.445], [9.723, 3.258, 13.096], [1.381, 4.305, 19.842]]}, "structure_after_r2SCAN": {"cell_angstrom": [10.5, 10.5, 29.0], "elements": "O Si O O Si O O O O O O O Si Si O O Si Si O O Si O O O O O O Si Si O Si Si O Si Si Si O Si O O O Si Si O O O O O Si Si O O Si Si O O O O O O Si O O O O Si O O O O Si O O O O Hf O O Hf O O O O O O O Hf O O O O O O Hf O O O O Hf O O O Hf Hf O O Hf Hf O O O O O O O O Hf O Hf O Hf Hf O Hf O Hf O Hf O Hf Hf O Hf O O Hf O Hf Hf O O Hf O Hf Ge O In O O O Ge O O O In In O O O O Ge O In O Ge O", "tags": "1110101000100111000001001001111110110001010111110001001000010100101100101222221122111122212121221122121111222111111212221222212121112121222112111111111111111111111111", "positions_angstrom": [[2.211, 5.45, 10.044], [10.286, 0.946, 14.525], [0.071, 1.538, 10.178], [10.174, 3.996, 5.368], [5.192, 1.239, 11.926], [6.128, 1.006, 5.845], [5.862, 1.509, 10.458], [4.032, 7.667, 8.469], [0.287, 7.834, 7.683], [8.171, 8.088, 8.033], [3.627, 1.102, 11.566], [9.475, 1.37, 5.759], [5.433, 10.312, 6.74], [3.14, 4.184, 9.621], [9.769, 8.547, 10.025], [9.245, 10.502, 11.7], [9.619, 8.668, 8.433], [2.504, 10.096, 7.001], [2.319, 4.42, 5.746], [2.261, 8.677, 6.199], [0.765, 8.012, 6.139], [6.74, 6.97, 10.098], [1.303, 0.606, 6.628], [10.314, 9.224, 5.528], [4.727, 9.103, 10.346], [5.412, 8.695, 6.422], [7.575, 3.194, 5.669], [2.549, 6.62, 11.108], [2.682, 5.757, 13.717], [4.421, 4.026, 10.59], [6.058, 8.334, 10.865], [9.077, 1.302, 10.775], [10.265, 4.144, 9.942], [4.936, 7.294, 7.165], [4.727, 4.956, 11.899], [0.745, 2.955, 10.44], [6.409, 2.52, 7.972], [6.594, 1.3, 9.033], [6.242, 6.45, 7.612], [2.192, 2.891, 9.79], [8.523, 5.543, 8.591], [8.81, 9.019, 11.269], [10.264, 0.127, 6.412], [8.14, 1.204, 9.478], [0.887, 3.172, 12.092], [3.544, 9.636, 13.849], [7.319, 9.303, 10.66], [5.896, 7.909, 12.452], [9.132, 2.937, 6.076], [0.816, 5.0, 6.0], [6.099, 10.469, 8.223], [5.884, 10.474, 12.716], [6.217, 2.586, 6.347], [9.75, 4.507, 8.465], [1.772, 6.367, 12.501], [9.269, 3.171, 7.68], [0.504, 5.069, 7.598], [4.152, 6.164, 6.288], [0.719, 6.55, 5.435], [2.311, 8.07, 10.469], [3.755, 4.588, 6.519], [4.152, 6.43, 11.405], [2.544, 9.824, 8.593], [3.454, 4.271, 8.082], [8.811, 7.905, 12.408], [7.463, 6.754, 8.605], [3.612, 4.564, 13.079], [8.677, 2.556, 11.734], [3.888, 0.28, 6.599], [4.923, 3.544, 6.02], [3.387, 8.752, 9.479], [9.679, 10.195, 7.875], [9.015, 9.575, 17.279], [3.04, 2.921, 21.137], [0.314, 2.913, 21.332], [4.444, 8.163, 21.627], [3.072, 1.164, 23.088], [8.324, 1.165, 23.089], [10.6, 4.669, 17.932], [4.109, 2.826, 17.573], [0.308, 6.41, 21.336], [8.318, 4.664, 23.103], [1.692, 1.315, 19.33], [9.394, 4.665, 19.527], [4.173, 1.06, 19.49], [6.364, 6.389, 17.427], [9.691, 4.66, 21.628], [3.068, 4.662, 23.098], [0.633, 1.158, 23.147], [1.617, 8.072, 19.226], [3.031, 6.407, 21.14], [6.026, 8.701, 15.124], [8.281, 6.407, 21.142], [7.914, 6.373, 18.988], [8.291, 2.923, 21.142], [0.315, 9.908, 21.328], [6.63, 2.819, 17.511], [6.838, 8.125, 19.185], [1.782, 2.912, 22.72], [8.321, 8.161, 23.093], [4.185, 8.166, 19.379], [5.879, 8.167, 23.157], [5.373, 8.125, 17.698], [0.254, 1.391, 17.874], [6.243, 4.974, 12.338], [8.917, 0.152, 14.514], [4.444, 4.664, 21.627], [7.033, 2.916, 22.724], [5.56, 9.912, 21.336], [1.37, 3.08, 17.536], [9.402, 1.092, 19.421], [6.897, 4.627, 19.14], [9.41, 8.205, 19.482], [4.176, 4.784, 19.275], [6.882, 1.101, 19.26], [0.629, 8.161, 23.152], [5.48, 4.462, 17.516], [5.884, 1.164, 23.15], [9.696, 8.159, 21.624], [5.877, 4.664, 23.156], [7.998, 9.842, 19.027], [4.45, 1.166, 21.624], [3.069, 8.161, 23.095], [7.028, 6.413, 22.728], [5.565, 2.916, 21.334], [7.99, 2.867, 19.034], [5.557, 6.415, 21.341], [2.67, 9.949, 19.074], [3.038, 9.911, 21.139], [2.751, 6.416, 19.053], [10.608, 8.181, 17.762], [0.927, 10.886, 13.516], [1.781, 9.908, 22.72], [3.76, 6.759, 17.185], [8.29, 9.911, 21.14], [2.773, 3.026, 19.033], [0.627, 4.659, 23.154], [9.701, 1.16, 21.622], [7.031, 9.912, 22.722], [3.773, 10.025, 17.303], [9.365, 2.979, 17.559], [1.777, 6.408, 22.724], [5.256, 4.037, 15.509], [5.378, 1.187, 17.821], [4.943, 2.489, 14.768], [9.303, 5.062, 13.063], [7.734, 6.241, 12.48], [0.628, 0.858, 15.923], [5.75, 1.162, 15.659], [6.438, 9.886, 17.505], [5.16, 9.115, 13.638], [5.378, 2.464, 13.034], [1.763, 5.364, 15.011], [3.544, 6.925, 14.479], [2.484, 10.225, 15.483], [7.39, 10.175, 15.621], [3.239, 1.906, 14.799], [1.337, 6.292, 17.408], [9.986, 2.557, 14.327], [1.013, 9.991, 17.933], [2.416, 6.811, 15.942], [9.329, 6.376, 17.549], [2.32, 1.752, 12.936], [1.514, 8.346, 15.982], [9.684, 3.434, 12.874], [1.579, 4.748, 19.383]]}, "run_times": ["melt and quench of 2 cells with the learned potential PET-MAD, 64 runs (166 atoms): 2,093 to 8,731 s each on 4 vCPUs (AMD EPYC, Intel Xeon).", "r²SCAN relaxation, 128 runs (166 atoms): 123 to 1,197 s each on 16 vCPUs (AMD EPYC, Intel Xeon).", "HSE06 single point, 4 runs (166 atoms): 577 to 977 s each on 16 vCPUs (AMD EPYC, Intel Xeon)."]}